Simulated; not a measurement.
{"formula": "Ti3Ru4In", "space_group": "R-3m", "property": "relaxed structure and formation energy", "method": {"name": "r²SCAN", "program": "dft", "known_error": "On alloys and other crystals with few anions or none in our tests, it missed measured formation enthalpies by 0.05 eV per atom and volumes by 1.5% on average. Its competing phases and elements may have used any of our builds. Put on one zero, their energies agreed within 0.13 meV per atom in nine of ten, but about one magnetic run in fifty ended in another state."}, "notes": ["A learned potential took the relaxation's first steps, and DFT finished it. No distortion of lower symmetry was looked for, except any that an order of spins or orbitals brings, so the crystal may be unstable against one.", "The hull is built from a list of measured and predicted phases of these elements, in the same method. Most of those were relaxed by a learned potential and then loosely by DFT, which in a few left the potential's cell as it was.", "In our tests the cohesive energies of 22 transition metals missed by 0.4 eV per atom on average, and a compound carries its elements' errors in proportion.", "The states at the Fermi level are averaged over about 0.1 eV.", "A label such as Ti1 counts that element's sites, in the structure's order.", "The formation energy is relative to ω-Ti (lower in r²SCAN than its usual form), hcp Ru and tetragonal In.", "Our list of phases has no other structure of this formula, so none was compared."], "values": {"formation_energy_eV_per_atom": -0.66, "energy_above_hull_meV_per_atom": 9, "cohesive_energy_eV_per_atom": 5.86, "band_gap_eV": 0.0, "states_at_fermi_level_per_eV_per_atom": 0.61, "unenhanced_sommerfeld_coefficient_mJ_per_K2_per_mol_of_atoms": 1.44, "density_g_per_cm3": 9.24, "volume_Å3_per_atom": 14.88, "magnetic_order": "none", "dimensions_of_bonding": 3, "is_polar": false, "nearest_neighbours_Å": {"Ti–Ru": 2.55, "Ru–In": 2.73}, "neighbours": {"Ti1": "8 Ru (2 at 2.55 and 6 at 2.66 Å) and 6 Ti at 3.12 Å", "Ti2": "8 Ru at 2.63 to 2.77 Å, 3 In at 3.08 Å and 3 Ti at 3.12 Å", "Ru1": "5 Ti (1 at 2.55, 3 at 2.64 and 1 at 2.77 Å), 3 In at 2.73 Å and 3 Ru at 3.07 Å", "Ru2": "7 Ti (1 at 2.63, 3 at 2.66 and 3 at 2.72 Å), 1 In at 2.75 Å and 6 Ru (3 at 3.02 and 3 at 3.07 Å)", "In": "8 Ru (6 at 2.73 and 2 at 2.75 Å) and 6 Ti at 3.08 Å"}, "lowest_mixture_of_other_formulas": [{"formula": "TiRu", "space_group": "Pm-3m", "share_of_atoms": 0.75, "formation_energy_eV_per_atom": -0.839, "structure_is_from": "the Materials Project"}, {"formula": "RuIn3", "space_group": "P4_2/mnm", "share_of_atoms": 0.167, "formation_energy_eV_per_atom": -0.243, "structure_is_from": "the Materials Project"}, {"formula": "Ru", "share_of_atoms": 0.083}], "energy_above_that_mixture_meV_per_atom": 9}, "structure": {"cell": {"a": 4.389, "c": 21.412}, "sites": [["Ti", "3a", 0, 0, 0], ["Ti", "6c", 0, 0, 0.2486], ["Ru", "6c", 0, 0, 0.119], ["Ru", "6c", 0, 0, 0.3715], ["In", "3b", 0, 0, 0.5]], "relaxed_in": "r²SCAN", "before_relaxation": {"source": "a guess, made by putting other elements into another crystal's structure, and relaxing or resizing it with learned potentials", "space_group": "R-3m", "cell": {"a": 4.394, "c": 21.436}, "sites": [["Ti", "3a", 0, 0, 0], ["Ti", "6c", 0, 0, 0.2488], ["Ru", "6c", 0, 0, 0.1205], ["Ru", "6c", 0, 0, 0.3714], ["In", "3b", 0, 0, 0.5]]}}, "notes_on_the_results": {"notes": ["The relaxed crystal is itself among the listed phases, one built by analogy with a form of Hf₃Ru₄In.", "No lower state came from starting with parallel or opposed spins."]}, "run_times": {"relaxation_and_ground_state": ["The learned potential PET-MAD, first guess at the structure, which DFT may not use (8 atoms): 12 s on 4 vCPUs (AMD EPYC).", "r²SCAN single point, 9 runs: from 7 s (8 atoms, 256 k-points, light settings) to 39 s (16 atoms, 128 k-points, spin-polarised, light settings) on 4 vCPUs (AMD EPYC), summing to 2.4 min.", "r²SCAN single point, 2 runs (16 atoms, 128 k-points, spin-polarised, light settings): 13 to 14 s each on 16 vCPUs (AMD EPYC).", "r²SCAN relaxation (8 atoms, 392 k-points, 5 steps): 8 s on 16 vCPUs (AMD EPYC).", "r²SCAN single point with band energies (8 atoms, 392 k-points, bands at 180 k-points): 14 s on 4 vCPUs (AMD EPYC).", "Together these used 21 vCPU-minutes."]}}